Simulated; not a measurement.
{"material": "NaAlSi", "space_group": "P4/nmm (129)", "method": "Plane-wave PAW DFT in our DFT code, on a perfect, fully ordered crystal, which may really be disordered, or stable only at another pressure or temperature. The main method, r²SCAN, relaxed it at 0 K within its space group, and searched its primitive cell for a lower electronic or magnetic state. Its Fermi surface is in r²SCAN, PBEsol, LAK (the meta-GGA of Lebeda, Aschebrock and Kümmel) and HSE06, all from that structure and any moments, with no further search. Spin–orbit coupling is left out unless it's named. The interpolated bands were cut into sheets at a row of energies, for a thermal mean at 295 K, and Chambers's formula was summed over the electrons' semiclassical orbits on them, without magnetic breakdown. Except in any section on phonons, the scattering isn't calculated. Every state is assumed to have either the same mean free path λ or the same relaxation time, whose size then cancels from the weak-field Hall coefficient. In r²SCAN, PBEsol, LAK and HSE06 the sheets are the program's coarser ones, since the run with the usual ones failed. The Hall tensors for assumed scattering in r²SCAN, PBEsol, LAK and HSE06, at 295 and 0 K, and any bands' parts of them, come instead from further runs, in which our own code summed the weak-field limit of Chambers's formula over the sheets' triangles, with no orbits. Those sheets were cut at the usual accuracy.", "definitions": "The Hall tensor R is that of E = (R B) × J, and is negative for electrons. Its mean is a third of its trace. The Hall density is 1/|eR|, from that mean, and counts the carriers only for a single round pocket. ρλ is the resistivity times an equal path, and its mean is that of the mean conductivity. The Hall mobility is the size of the mean R over the mean resistivity, so in an anisotropic metal it mixes directions. It's left out where the anisotropy is extreme, or puts it above the mobility for every choice of axes. The ballistic conductance is per area of the named plane. x lies along a, y in the plane of a and b, and z at right angles to both.", "tests": "Our tests, as shares of a Hall tensor's largest component (or of 0.5e-10 m³/C, if that is more), for assumed scattering: in the main method, finer meshes and sheets moved about 4,000 metals' tensors at 0 K by a median 0.3%, about one in 100 by over 10%, and the worst by 56%. Our own sum over the triangles stands in for the orbits where the usual sheets failed, where ρλ differs over tenfold between directions, or where the tensors at 0 and 295 K lie very far apart. In PBEsol, VASP with BoltzTraP2 repeated 131 cells of up to 8 atoms within a median 2.5% for equal paths and 5% for equal times, though a tenth were over about 20% off, and the worst 73%. The finer settings moved the mean transverse magnetoresistance at 100 T nm by a median 0.3% of itself and up to 20%, where it's over 0.001%. HSE06's k-mesh is twice as coarse as the others', and neither it nor the phonons' meshes were tested.", "lab_check": "Our Hall coefficients missed their lab check, which was fixed beforehand for equal paths. In 15 nonmagnetic compounds at room temperature, two of them silicides and none an aluminide, the main method's differed from the measured ones by a median 59%, with one sign wrong, and 5 of 14 elements' signs were wrong too. For equal times the compounds' differed by 57%, with no sign wrong. With the phonons' own scattering they differed by 39%, with no sign wrong, in the 14 that gave a value. Most of the measurements are of films or were read off figures, and three doubtful ones were left out. Other studies of three of our worst misses, which we looked for only afterwards, differ from those used by up to tenfold and lie nearer to ours, so these figures may overstate our errors up to twofold.", "doubts": ["Some of these results are doubtful; see the notes after them."], "with_the_phonons'_scattering": "Its phonons weren't calculated, so its stability is unchecked too.", "Hall_coefficient_at_295_K_for_assumed_scattering_1e-10_m3_C": {"r²SCAN": {"equal_mean_free_paths": {"field along a": 217.0, "field along c": -0.421, "mean": 145.0}, "equal_relaxation_times": {"field along a": 98.6, "field along c": -39.6, "mean": 52.6}}, "PBEsol": {"equal_mean_free_paths": {"field along a": 86.7, "field along c": 6.07, "mean": 59.8}, "equal_relaxation_times": {"field along a": 47.6, "field along c": -9.96, "mean": 28.4}}, "LAK": {"equal_mean_free_paths": {"field along a": 329.0, "field along c": -14.8, "mean": 214.0}, "equal_relaxation_times": {"field along a": 132.0, "field along c": -87.8, "mean": 58.9}}, "HSE06": {"equal_mean_free_paths": {"field along a": 296.0, "field along c": -8.58, "mean": 195.0}, "equal_relaxation_times": {"field along a": 124.0, "field along c": -69.7, "mean": 59.6}}}, "its_mean_for_equal_paths": {"sign": "All 4 methods with a value have it positive, though they share that assumption.", "range_across_methods_1e-10_m3_C": 154.0, "as_percent_of_their_mean_size": 100.0}, "from_that_mean": {"r²SCAN": {"sign": "as of holes", "Hall_density_1e22_per_cm3": 0.0431, "Hall_density_per_atom": 0.00889, "Hall_mobility_for_each_nm_of_path_cm2_V_s": 17.5}, "PBEsol": {"sign": "as of holes", "Hall_density_1e22_per_cm3": 0.104, "Hall_density_per_atom": 0.0215, "Hall_mobility_for_each_nm_of_path_cm2_V_s": 10.4}, "LAK": {"sign": "as of holes", "Hall_density_1e22_per_cm3": 0.0291, "Hall_density_per_atom": 0.006, "Hall_mobility_for_each_nm_of_path_cm2_V_s": 19.0}, "HSE06": {"sign": "as of holes", "Hall_density_1e22_per_cm3": 0.0321, "Hall_density_per_atom": 0.00662, "Hall_mobility_for_each_nm_of_path_cm2_V_s": 19.1}}, "by_band_in_r²SCAN_for_equal_paths": {"about": "The bands near the Fermi level, upwards in energy, but for those with next to no part. Two that a screw axis sticks together on a face of the zone count as one.", "bands": [{"percent_of_the_conductivity": 57.3, "part_of_the_mean_Hall_coefficient_1e-10_m3_C": 125.0}, {"percent_of_the_conductivity": 42.7, "part_of_the_mean_Hall_coefficient_1e-10_m3_C": 20.2}]}, "magnetoresistance": {"about": "The rise of the resistivity in a field, in % and to no finer than 0.001, for equal paths. It depends only on the field times the path. A mean is over fields and currents along x, y and z. These values have no lab check.", "transverse_mean": {"r²SCAN": {"100 T nm": 6.6, "1000 T nm": 160.0}, "PBEsol": {"100 T nm": 5.6, "1000 T nm": 150.0}, "LAK": {"100 T nm": 7.3, "1000 T nm": 170.0}, "HSE06": {"100 T nm": 7.1, "1000 T nm": 170.0}}, "longitudinal_mean": {"r²SCAN": {"100 T nm": 1.8, "1000 T nm": 15.0}, "PBEsol": {"100 T nm": 1.6, "1000 T nm": 14.0}, "LAK": {"100 T nm": 2.2, "1000 T nm": 15.0}, "HSE06": {"100 T nm": 2.1, "1000 T nm": 14.0}}, "in_r²SCAN_at_100_T_nm": {"field along x": {"current along x": 0.66, "current along y": 1.9, "current along z": 4.5}, "field along y": {"current along x": 1.9, "current along y": 0.65, "current along z": 4.5}, "field along z": {"current along x": 13.0, "current along y": 13.0, "current along z": 4.2}}}, "Fermi_surface": {"r²SCAN": {"rho_lambda_1e-16_ohm_m2": {"along a": 56.9, "along c": 919.0, "mean": 82.8}, "mean_speed_1e5_m_s": 4.6, "ballistic_conductance_1e15_S_m2": {"(001)": 0.0195, "(100)": 0.105, "(110)": 0.117, "(101)": 0.0937, "(111)": 0.109}}, "PBEsol": {"rho_lambda_1e-16_ohm_m2": {"along a": 39.2, "along c": 753.0, "mean": 57.3}, "mean_speed_1e5_m_s": 4.82, "ballistic_conductance_1e15_S_m2": {"(001)": 0.0284, "(100)": 0.153, "(110)": 0.17, "(101)": 0.135, "(111)": 0.158}}, "LAK": {"rho_lambda_1e-16_ohm_m2": {"along a": 77.7, "along c": 1150.0, "mean": 113.0}, "mean_speed_1e5_m_s": 4.34, "ballistic_conductance_1e15_S_m2": {"(001)": 0.0141, "(100)": 0.0769, "(110)": 0.0865, "(101)": 0.0687, "(111)": 0.0806}}, "HSE06": {"rho_lambda_1e-16_ohm_m2": {"along a": 70.3, "along c": 1010.0, "mean": 102.0}, "mean_speed_1e5_m_s": 4.72, "ballistic_conductance_1e15_S_m2": {"(001)": 0.0162, "(100)": 0.0847, "(110)": 0.0956, "(101)": 0.0758, "(111)": 0.0892}}}, "at_0_K": {"Hall_coefficient_1e-10_m3_C": {"r²SCAN": {"equal_mean_free_paths": {"field along a": 203.0, "field along c": 0.387, "mean": 135.0}, "equal_relaxation_times": {"field along a": 102.0, "field along c": -40.9, "mean": 54.3}}, "PBEsol": {"equal_mean_free_paths": {"field along a": 112.0, "field along c": 7.76, "mean": 77.4}, "equal_relaxation_times": {"field along a": 53.9, "field along c": -10.1, "mean": 32.6}}, "LAK": {"equal_mean_free_paths": {"field along a": 302.0, "field along c": -9.46, "mean": 198.0}, "equal_relaxation_times": {"field along a": 140.0, "field along c": -90.8, "mean": 63.2}}, "HSE06": {"equal_mean_free_paths": {"field along a": 272.0, "field along c": -6.23, "mean": 179.0}, "equal_relaxation_times": {"field along a": 129.0, "field along c": -71.7, "mean": 62.3}}}, "largest_change_of_a_component_with_finer_meshes_and_sheets_in_r²SCAN": {"equal_mean_free_paths": {"1e-10_m3_C": 0.39, "percent_of_the_largest_component": 0.2}, "equal_relaxation_times": {"1e-10_m3_C": 0.28, "percent_of_the_largest_component": 0.3}}}, "copper_calculated_likewise": {"Hall_coefficient_at_295_K_1e-10_m3_C": {"with_the_phonons'_scattering": {"r²SCAN": -0.399, "PBEsol": -0.389, "RPBE": -0.477}, "equal_mean_free_paths": {"r²SCAN": -0.357, "PBEsol": -0.358, "LAK": -0.35, "HSE06": -0.375}, "equal_relaxation_times": {"r²SCAN": -0.452, "PBEsol": -0.453, "LAK": -0.444, "HSE06": -0.472}}, "transverse_magnetoresistance_at_100_T_nm_percent": {"r²SCAN": 0.027, "PBEsol": 0.027, "LAK": 0.027, "HSE06": 0.028}}, "structure_in_r²SCAN": {"conventional_cell": {"lengths_A": [4.1118, 4.1118, 7.3162], "angles_deg": [90.0, 90.0, 90.0]}, "primitive_vectors_A": [[4.1118, 0.0, 0.0], [0.0, 4.1118, 0.0], [0.0, 0.0, 7.3162]], "fractional_sites": [["Na", 0.5, 0.0, 0.3627], ["Na", 0.0, 0.5, 0.6373], ["Al", 0.0, 0.0, 0.0], ["Al", 0.5, 0.5, 0.0], ["Si", 0.5, 0.0, 0.7918], ["Si", 0.0, 0.5, 0.2082]]}, "notes_on_the_results": {"doubts": ["In r²SCAN its ρλ differs 16-fold between directions, so a polycrystal's Hall coefficient can lie far from this mean."]}, "run_times": ["r²SCAN relaxation of the crystal, with a search for lower electronic states, in our DFT code (6 atoms): 67 s on 32 vCPUs (Intel Xeon).", "r²SCAN Fermi sheets at 295 K, with their orbits in a magnetic field, in our DFT code, in which at least one calculation stopped for want of memory: 28 s on 16 vCPUs (Intel Xeon).", "r²SCAN Fermi sheets at 295 K, with their orbits in a magnetic field, in our DFT code (6 atoms): 100 s on 16 vCPUs (Intel Xeon).", "r²SCAN Fermi sheets at 0 K, with their orbits in a magnetic field, in our DFT code, 2 runs (6 atoms): 16 to 60 s each on 16 vCPUs (AMD EPYC, Intel Xeon).", "PBEsol Fermi sheets at 295 K, with their orbits in a magnetic field, in our DFT code, in which at least one calculation stopped for want of memory: 39 s on 16 vCPUs (AMD EPYC).", "PBEsol Fermi sheets at 295 K, with their orbits in a magnetic field, in our DFT code (6 atoms): 34 s on 16 vCPUs (Intel Xeon).", "PBEsol Fermi sheets at 0 K, with their orbits in a magnetic field, in our DFT code (6 atoms): 30 s on 16 vCPUs (Intel Xeon).", "LAK Fermi sheets at 295 K, with their orbits in a magnetic field, in our DFT code, in which at least one calculation stopped for want of memory: 25 s on 16 vCPUs (Intel Xeon).", "LAK Fermi sheets at 295 K, with their orbits in a magnetic field, in our DFT code (6 atoms): 43 s on 16 vCPUs (Intel Xeon).", "LAK Fermi sheets at 0 K, with their orbits in a magnetic field, in our DFT code (6 atoms): 31 s on 16 vCPUs (Intel Xeon).", "HSE06 Fermi sheets at 295 K, with their orbits in a magnetic field, in our DFT code, in which at least one calculation stopped for want of memory: 41 s on 16 vCPUs (Intel Xeon).", "HSE06 Fermi sheets at 295 K, with their orbits in a magnetic field, in our DFT code (6 atoms): 42 s on 16 vCPUs (Intel Xeon).", "HSE06 Fermi sheets at 0 K, with their orbits in a magnetic field, in our DFT code (6 atoms): 25 s on 16 vCPUs (Intel Xeon).", "r²SCAN Fermi sheets at 295 K, for the sum over their triangles, in our DFT code (6 atoms): 167 s on 16 vCPUs (AMD EPYC 9755).", "PBEsol Fermi sheets at 295 K, for the sum over their triangles, in our DFT code (6 atoms): 133 s on 16 vCPUs (Intel Xeon).", "LAK Fermi sheets at 295 K, for the sum over their triangles, in our DFT code (6 atoms): 265 s on 16 vCPUs (Intel Xeon).", "HSE06 Fermi sheets at 295 K, for the sum over their triangles, in our DFT code (6 atoms): 275 s on 16 vCPUs (Intel Xeon).", "r²SCAN Fermi sheets at 0 K, for the sum over their triangles, in our DFT code (6 atoms): 47 s on 16 vCPUs (Intel Xeon)."]}